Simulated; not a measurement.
{"formula": "Zr4Pd2In5", "space_group": "P2/m", "property": "electric field gradients and quadrupole couplings", "method": {"name": "r²SCAN", "program": "our DFT code", "known_error": "In our tests on 74 crystals, none a known magnet or with a U, 83 quadrupole couplings lay typically 10% from the measured ones, but small ones can be far off, and in four salts with nearly degenerate d orbitals Fe's Mössbauer splittings were mostly 1.6 to 3 times too large."}, "notes": ["The gradients are for atoms at rest. Vzz is the tensor's principal value of largest size. A coupling is the size of eQVzz/h, for the isotope's tabulated quadrupole moment Q (Stone, IAEA, INDC(NDS)-0833, 2021). A site's number counts its element's sites in the structure's order.", "Spin–orbit coupling is left out, which can move the gradients at and beside In. In our tests it moved some heavy elements' by next to nothing, and Bi's in Bi₂Se₃ by over half.", "The gradient at Pd is what is left of large parts that cancel. In our repeats of gradients over 0.3 × 10²¹ V/m² that passed our other checks, our DFT code's and VASP's sizes differed by over a quarter at 3 of 36 sites of Pd and 12 of 55 of Pt.", "The gradients are those of the magnetic state, whose order, uneven filling of the orbitals or slight distortion can give a site a gradient or an asymmetry that the structure's symmetry forbids. Where it makes a site's atoms differ, the largest is given. An NQR line leaves out the hyperfine field of that order, which would split it."], "caution": "Some of these results are doubtful; see the notes after them.", "values": {"sites": {"Zr1": {"Vzz_1e21_V_per_m2": 5.17, "asymmetry": 0.47, "isotope": "91Zr", "quadrupole_coupling_size_MHz": 22.0, "highest_NQR_line_MHz": 6.34}, "Zr2": {"Vzz_1e21_V_per_m2": -5.36, "asymmetry": 0.9, "isotope": "91Zr", "quadrupole_coupling_size_MHz": 22.8, "highest_NQR_line_MHz": 6.14}, "Pd": {"Vzz_1e21_V_per_m2": 6.44, "asymmetry": 0.62, "isotope": "105Pd", "quadrupole_coupling_size_MHz": 103, "highest_NQR_line_MHz": 29.0}, "In1": {"Vzz_1e21_V_per_m2": -15.4, "asymmetry": 0.48, "Vzz_axis": "at 58° to its shortest bond (to In)", "isotope": "115In", "quadrupole_coupling_size_MHz": 287, "highest_NQR_line_MHz": 47.0}, "In2": {"Vzz_1e21_V_per_m2": -9.78, "asymmetry": 0.13, "Vzz_axis": "at 20° to its shortest bond (to Pd)", "isotope": "115In", "quadrupole_coupling_size_MHz": 182, "highest_NQR_line_MHz": 30.4}, "In3": {"Vzz_1e21_V_per_m2": -9.12, "asymmetry": 0.22, "Vzz_axis": "at 26° to its shortest bond (to Pd)", "isotope": "115In", "quadrupole_coupling_size_MHz": 170, "highest_NQR_line_MHz": 28.3}}}, "structure": {"cell": {"a": 7.547, "b": 3.223, "c": 9.572, "beta": 94.53}, "sites": [["Zr", "2m", 0.2618, 0, 0.5583], ["Zr", "2m", 0.3253, 0, 0.1305], ["Pd", "2n", 0.4305, 0.5, 0.3627], ["In", "1b", 0, 0.5, 0], ["In", "2n", 0.0489, 0.5, 0.3171], ["In", "2n", 0.3248, 0.5, 0.847]], "relaxed_in": "r²SCAN", "starting_structure": "a calculated one from the Alexandria database"}, "ground_state": {"method": "r²SCAN", "program": "our DFT code", "energy_above_hull_meV_per_atom": 52, "magnetic_order": "antiferromagnetic"}, "notes_on_the_results": {"notes": ["By Löwdin's projections, In1's p orbital along the axis of Vzz holds 0.89 electrons, and the two across it 0.67 each on average; In2's p orbital along the axis of Vzz holds 0.88 electrons, and the two across it 0.72 each on average; In3's p orbital along the axis of Vzz holds 0.88 electrons, and the two across it 0.73 each on average. These counts move charge from anions to cations, so they compare only between sites with like neighbours, and to about 0.03 electron. In our tests such counts followed large changes of a gradient, but not always those of about 10%.", "At Zr1, Zr2 and Pd, a coarser mesh of k-points may change the gradient by up to a quarter, or by 0.04 × 10²¹ V/m² where it is small.", "Where the asymmetry is near 1, Vzz's sign and axis say little.", "The remaining notes are on the crystal's structure and ground state.", "DFT often gives a metal weak moments that the real one lacks, so this one's may not be real."]}, "run_times": {"this_property": ["Our DFT code, r²SCAN single point with electric field gradients, 2 runs (22 atoms, spin-polarised): 95 s (200 k-points) and 3.9 min (420 k-points) on 16 vCPUs (AMD EPYC).", "Our DFT code, r²SCAN single point (22 atoms, 216 k-points, spin-polarised): 2.6 min on 16 vCPUs (AMD EPYC).", "Together these used 2.2 vCPU-hours."]}}